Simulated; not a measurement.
{"formula": "Ti2TaNb", "space_group": "F-43m", "property": "magnetic ground state among collinear orders", "method": {"name": "r²SCAN", "program": "dft", "known_error": "On metals with no moment on V to Ni or in an f shell in our tests, it told rightly whether a magnet has a net moment or is an antiferromagnet in 4 of 7, gave moments to 7 of 18 that have no magnetic order, and made weak magnets' moments several times too large. Its competing phases and elements may have used any of our builds. Put on one zero, their energies agreed within 0.13 meV per atom in nine of ten, but about one magnetic run in fifty ended in another state."}, "notes": ["The moments are spins alone, and a site's is that within a sphere whose radius is about 0.4 of its atom's shortest bond.", "A label such as Ti1 counts that element's sites, in the structure's order.", "The values with spin–orbit coupling rest on a further run, with no atom moved and the spins started along c. All the others leave it out.", "The polarisation is averaged over about 0.1 eV.", "r²SCAN can give a metal moments that are too large, or that the real one lacks, and can choose the wrong order."], "caution": "Some of these results are doubtful; see the notes after them.", "structure": {"cell": {"a": 6.569}, "sites": [["Ti", "4a", 0, 0, 0], ["Ti", "4c", 0.25, 0.25, 0.25], ["Ta", "4b", 0.5, 0.5, 0.5], ["Nb", "4d", 0.75, 0.75, 0.75]], "relaxed_in": "r²SCAN", "starting_structure": "a calculated one from the Open Quantum Materials Database"}, "values": {"magnetic_order": "ferromagnetic", "kind_of_order_is_decided_in_this_method": true, "net_moment_μB_per_formula_unit": 1.83, "magnetisation_T": 0.3, "site_moments_μB": {"Ti1": 0.88, "Ti2": 0.91, "Ta": -0.14, "Nb": -0.28}, "spin_polarisation_at_fermi_level_percent": 29, "with_spin_orbit": {"sizes_of_spin_moments_μB": {"Ti": 0.89, "Nb": 0.27}, "net_spin_moment_μB_per_formula_unit": 1.8}, "without_it_on_the_same_k_points": {"sizes_of_spin_moments_μB": {"Ti": 0.89, "Nb": 0.28}, "net_spin_moment_μB_per_formula_unit": 1.8}, "list_of_orders": [{"order": "parallel spins", "energy_meV_per_magnetic_atom": 0}, {"order": "spins opposed in all of the Ti1–Ti2 pairs at 2.85 Å and none of the Nb–Ti1 pairs at 2.85 Å (0.3 μB on Ti and 0.3 μB on Ta)", "energy_meV_per_magnetic_atom": 56}, {"order": "no moments", "energy_meV_per_magnetic_atom": 61}]}, "ground_state": {"method": "r²SCAN", "program": "dft", "energy_above_hull_meV_per_atom": 43}, "notes_on_the_results": {"notes": ["By their coarse meshes of k-points, the list's energies can be several meV off.", "The opposed moments on Nb are too small to count in the order's name, and over 0.5 μB they would make it ferrimagnetic.", "This is the lowest state found from nine collinear starts. The list's distances and energies, per Ti, are from rougher runs with fewer k-points, on the structure relaxed from parallel spins. With the two compared states relaxed and with the full k-points, the best other state lies 60 meV per Ti higher. The list leaves out further states, from +64 up."]}}